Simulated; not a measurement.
{"material": "amorphous Hf₈₁Al₁₂Si₇ oxynitride with 9% N", "family": "amorphous high-κ oxides", "design": {"base": "Hf", "second": "Al", "second_percent": 12, "third": "Si", "third_percent": 7, "fourth": null, "fourth_percent": 0, "nitrogen": 9}, "nominal_atomic_percent": {"Al": 4.2, "Hf": 28.36, "N": 5.85, "O": 59.14, "Si": 2.45}, "method": "The learned potential PET-MAD-S 1.6 cooled 6 melts of about 100 atoms (starting temperature 4300 to 4500 K) at 95 to 99 K/ps, with its pressure corrected to DFT's, to 45% of their starting temperature, and then to 300 K in a few ps. r²SCAN+rVV10 then relaxed each glass's atoms and volume at 0 K. Springs kept the hot anions from pairing. So fast a quench leaves more disorder than a real glass has, and the composition may really crystallise or unmix. VASP then calculated the cells in r²SCAN+rVV10 at one k-point, without spin. A cell counts as relaxed if no force is over 0.15 eV/Å. A learned potential proposes how the ions follow a strain or a field, and directions in which it slides are pinned. That can leave one cell's modulus a fifth too high. The moduli are Voigt's averages, an upper bound. Neighbours are counted within 1.32 times the cation's usual distance to its three nearest anions, and their means are over the cations. The mean bond length averages each kind of bond's median. The formation energy is from the elements' crystals and molecules, whose runs had their own cutoff and k-meshes, with no correction. The electrons' responses are plain r²SCAN's. The spectrum is of independent electrons on a finer mesh, with the empty bands raised by HSE06's shift. Tauc's line is fitted where α is 30,000 to 200,000 per cm, and no gap is given where it ends well below the cells' lowest transitions. The index is at 633 nm, from ε∞ in a finite field, with that spectrum's dispersion.", "check_against_measurements": {"summary": "Against measurements on dense films and bulk glasses of oxides and oxynitrides, this method's mean error, and its root-mean-square error in a change, were: density 1% low and 5% (45 cases); Young's modulus 18% low and 21% (29 cases); index 1% high and 3% (34 cases); dielectric constant κ 3% low and 37% (76 cases); Tauc gap 13% low and 23% (31 cases, and 1 with no value). Over amorphous materials of all sorts, they were 1% high and 2% for 50 bond lengths, and 1% high and 13% for 53 coordination numbers. No formation energy or thermal conductivity was compared.", "properties": {"density": {"bar": "met", "least_change_taken_as_resolved": "12%"}, "Young's modulus": {"bar": "missed, with an error in a change of 21% (23% among films), against a bar of 11% and 64% for predicting no change", "least_change_taken_as_resolved": "26%"}, "refractive index": {"bar": "missed, with an error in a change of 4.1% among films, against a bar of 3.5% and 19% for predicting no change", "least_change_taken_as_resolved": "7%"}, "dielectric constant κ": {"bar": "missed, with an error in a change of 37% (45% among films), against a bar of 15% and 90% for predicting no change", "least_change_taken_as_resolved": "57%"}, "Tauc gap": {"bar": "missed, with an error in a change of 23%, against a bar of 9% and 39% for predicting no change", "least_change_taken_as_resolved": "26%"}, "mean bond length": {"bar": "missed, with an error in a change of 2.7% among films, against a bar of 2% and 22% for predicting no change", "least_change_taken_as_resolved": "4%"}, "mean coordination number": {"bar": "missed, with an error in a change of 13% (15% among films), against a bar of 10% and 69% for predicting no change", "least_change_taken_as_resolved": "17%"}}}, "density_g_per_cm3": {"mean": 8.519, "standard_error": 0.12, "cells": 6}, "youngs_modulus_gpa": {"mean": 147.931, "standard_error": 7.091, "cells": 6}, "refractive_index": {"mean": 2.07, "standard_error": 0.014, "cells": 4}, "static_dielectric_constant": {"mean": 16.6, "standard_error": 0.528, "cells": 4}, "tauc_gap_ev": {"mean": 4.562, "standard_error": 0.084, "cells": 4}, "mean_coordination": {"mean": 5.967, "standard_error": 0.072, "cells": 6}, "mean_bond_length_angstrom": {"mean": 2.063, "standard_error": 0.004, "cells": 6}, "formation_energy_ev_per_atom": {"mean": -3.412, "standard_error": 0.01, "cells": 6}, "reuss_lower_bound_on_youngs_modulus_gpa": 135.577, "neighbours": {"Al": {"N": {"number": 0.2, "median_distance_angstrom": 1.829}, "O": {"number": 4.4, "median_distance_angstrom": 1.812}}, "Hf": {"N": {"number": 0.7, "median_distance_angstrom": 2.12}, "O": {"number": 5.629, "median_distance_angstrom": 2.113}}, "N": {"Al": {"number": 0.143, "median_distance_angstrom": 1.829}, "Hf": {"number": 3.4, "median_distance_angstrom": 2.12}, "Si": {"number": 0.143, "median_distance_angstrom": 1.688}}, "O": {"Al": {"number": 0.31, "median_distance_angstrom": 1.812}, "Hf": {"number": 2.696, "median_distance_angstrom": 2.113}, "Si": {"number": 0.161, "median_distance_angstrom": 1.639}}, "Si": {"N": {"number": 0.333, "median_distance_angstrom": 1.688}, "O": {"number": 3.8, "median_distance_angstrom": 1.639}}}, "spectrum": {"note": "Near and below the gap it includes the defect states that so fast a quench leaves.", "photon_energy_ev": [3.6, 4.1, 4.6, 5.1, 5.6, 6.1, 6.6, 7.1, 7.6], "epsilon_2": [0.0, 0.007, 0.055, 0.283, 0.87, 1.654, 2.413, 3.462, 4.35]}, "notes_on_the_results": {"remarks": ["HSE06's highest filled and lowest empty levels at Γ, which may be a defect's, lie 4.67, 4.59, 4.70, 3.83 eV apart in the cells. It puts the six levels on each side of the gap 0.96 eV further apart, on average, than r²SCAN does.", "Tauc's line is fitted to the cells' mean r²SCAN spectrum of independent electrons, raised by that much, where α is 30,000 to 200,000 cm⁻¹. α first reaches 10,000 cm⁻¹ at 4.80 eV and 100,000 cm⁻¹ at 5.65 eV.", "The cells' own indices are 2.049, 2.105, 2.045, 2.080, and those cells' mean density is 8.414 g/cm³."]}, "run_times": ["melt and quench on the learned potential PET-MAD-S 1.6 (with VASP's single points, to correct its pressure), 6 runs (100 atoms): 7,026 to 7,503 s each on 4 vCPUs (AMD EPYC).", "r²SCAN+rVV10 relaxation in VASP, 6 runs (100 atoms): 392 to 1,104 s each on 16 vCPUs (AMD EPYC).", "r²SCAN response to a field in VASP, 4 runs (100 atoms): 985 to 2,535 s each on 16 vCPUs (AMD EPYC, Intel Xeon).", "r²SCAN+rVV10 force constants in VASP, 4 runs (100 atoms): 583 to 669 s each on 16 vCPUs (AMD EPYC).", "r²SCAN+rVV10 elastic constants in VASP, 6 runs (100 atoms): 869 to 2,304 s each on 16 vCPUs (AMD EPYC, Intel Xeon).", "HSE06 levels in VASP, 4 runs (100 atoms): 187 to 338 s each on 16 vCPUs (AMD EPYC, Intel Xeon).", "r²SCAN optical spectrum in VASP, 4 runs (100 atoms): 596 to 770 s each on 16 vCPUs (AMD EPYC, Intel Xeon)."]}